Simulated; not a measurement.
{"formula": "KLi2TiCl6", "space_group": "P-1", "property": "magnetic ordering temperature, exchange couplings and magnons", "method": {"name": "r²SCAN+U+rVV10 (U = 1.4 eV on Ti) fit to collinear orders' energies, with a classical Monte Carlo", "program": "The DFT code and UppASD 6.0.2", "known_error": "On oxides and fluorides with a U it was mostly too low, and came within a quarter of the measured ordering temperature for 7 of 9 in our first test but only 1 of 11 in a second, where it gave 0.1 to 2 times the measured one, and it was far too high for a ferromagnetic iodide."}, "notes": ["These values belong to the calculated collinear order, which may well not be the real one, and another order would have others.", "The couplings are from the energies of collinear orders, with the relaxed crystal held. 18 runs were made, in cells of up to 40 atoms. The k-meshes have 12 to 24 points.", "The model leaves out anisotropy, which can hold a collinear order against a small gain.", "The Curie–Weiss temperature is much rougher than an ordering temperature, and can have the wrong sign where couplings compete.", "A coupling's neighbours are the number of such pairs that an atom of its first site has, on average.", "With the same couplings, quantum spins S would have mean-field and Curie–Weiss temperatures (S + 1)/S times as large as these classical ones.", "With a U the couplings and magnons may still be too strong. Classical spins order too low, which can hide that in the temperature.", "The remaining notes are on the crystal's structure and ground state.", "The crystal's structure is within 0.1 Å of space group R-3.", "In our tests on five chlorides and bromides, the gap in r²SCAN with a U was up to 1.5 eV too narrow.", "r²SCAN+U+rVV10 can choose the wrong magnetic order, or give one to a crystal that really has none.", "A U can give moments to a compound with one d electron that really has none, as it does the metal SrVO₃, and VO₂, whose ions really pair.", "With a U, an order of the d orbitals can distort a crystal far more than it really does."], "caution": "Some of these results are doubtful; see the notes after them.", "values": {"curie_temperature_K": null, "mean_field_temperature_K": null, "curie_weiss_temperature_K": 0.35, "model_keeps_the_order": false, "magnon_bandwidth_meV": null, "mean_spins_with_what_they_induce_μB": {"Ti": 1.0}, "chief_couplings": [{"pair": "Ti–Ti", "distance_Å": 6.25, "neighbours": 4, "J_meV": 0.1}, {"pair": "Ti–Ti", "distance_Å": 6.3, "neighbours": 2, "J_meV": -0.15}, {"pair": "Ti–Ti", "distance_Å": 8.14, "neighbours": 4, "J_meV": 0.0}, {"pair": "Ti–Ti", "distance_Å": 8.16, "neighbours": 2, "J_meV": 0.0}]}, "structure": {"cell": {"a": 6.247, "b": 6.259, "c": 8.135, "alpha": 67.6, "beta": 67.48, "gamma": 60.48}, "sites": [["K", "1a", 0, 0, 0], ["Li", "2i", 0.1696, 0.17, 0.4863], ["Ti", "1h", 0.5, 0.5, 0.5], ["Cl", "2i", 0.1162, 0.439, 0.6906], ["Cl", "2i", 0.242, 0.8845, 0.3102], ["Cl", "2i", 0.4365, 0.756, 0.6902]], "relaxed_in": "r²SCAN+U+rVV10 (U = 1.4 eV on Ti)", "starting_structure": "a calculated one from the Alexandria database"}, "ground_state": {"method": "r²SCAN+U+rVV10", "program": "dft", "energy_above_hull_meV_per_atom": 10, "magnetic_order": "ferromagnetic", "kind_of_order_is_decided_in_this_method": false}, "notes_on_the_results": {"notes": ["They are fitted to E = −Σ J e·e over pairs of unit vectors, so a positive J favours parallel spins. There are 6 couplings, out to 8.2 Å, which take in those of longer bonds. The fit misses the energies by 0.00 meV per spin, where those energies span 0.52 meV per spin. One of the orders lies 0.12 meV per spin below the calculated order.", "All of one atom's couplings add up to: Ti +0.09 meV.", "Cooled in UppASD, the model ends in a spiral with a period of about 15 Å, 0.14 meV per spin below this order. That gain is 75.8% of the cooled state's energy. In that state the Ti–Ti pairs at 6.25 Å that are parallel in this order have a mean cosine of +0.32, and the Ti–Ti pairs at 6.30 Å that are parallel in this order have a mean cosine of −0.79.", "In a classical Monte Carlo (UppASD) the cooled state orders at 0.48 K, against 1.4 K in mean field. Since that state isn't the collinear order that was calculated, neither of its temperatures is given as a value.", "The remaining notes are on the crystal's structure and ground state.", "The crystal's relaxation began in space group R-3 with 10 atoms in the primitive cell, and didn't keep that symmetry.", "The magnetic order is undecided, since the lowest states are too close to rank with confidence.", "The gap depends on the order: in r²SCAN+U+rVV10 and on the same k-points, another state, with opposed spins and no net moment, has a gap that is 0.15 eV wider."]}, "run_times": {"this_property": ["r²SCAN+U+rVV10 single point, 18 runs (spin-polarised): from 7 s (20 atoms, 24 k-points) to 41 s (40 atoms, 12 k-points) on 16 vCPUs, summing to 5.3 min.", "UppASD, classical Heisenberg Monte Carlo temperature scan with the model's ground state (1 spin and 6 couplings per cell, supercells of some thousands of spins): 2.8 min on 16 vCPUs (AMD EPYC).", "Together these used 2.2 vCPU-hours."]}}